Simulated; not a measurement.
{"formula": "Ga2TiO5", "space_group": "Cmcm", "property": "orbital make-up of the electronic states", "method": {"name": "r²SCAN, with Löwdin's projections of the states", "program": "our DFT code", "known_error": "In our tests on 61 crystals, our DFT code and VASP agreed within 0.05 eV on a centre and 1 point on a share nine times in ten, but another choice of orbitals often changes a share by 10 to 60% of itself, and typically moves a centre by 0.1 eV, or by 0.3 for an early metal's d and 0.7 for a metal's p."}, "notes": ["Our DFT code projects the states on free atoms' orbitals, made orthogonal by Löwdin's method, and our own script averages over energy, so counts and shares are approximate.", "A shell's centre is the mean energy of the middle 80% of its filled states, over all its element's atoms, and its marks are the means around their 10% and 90% points. Its count includes its share of the bonds, so a formally empty shell has one too.", "What a shell has below the lowest energy that is counted, as in the 2s bands of N, O and F, is left out, so its count can be short.", "Energies are from the valence-band top, and states are counted down to −12 eV, or −17 for Ga 4s. A shell may have gaps between its marks, so its centre is a mean and needn't be a level. Weight in a distant band can pull a mark far out, and the centre too.", "The shares of the highest filled and the lowest empty state are means over any states that are degenerate with them. Those within 0.3 eV can differ, since a flatter band nearby can outweigh that state.", "The rest of the states lies in shells that aren't named, such as most elements' outer s, or in no orbital, as between the atoms. Most metals' empty p shells aren't projected on, so their neighbours' counts and shares take in part of that weight.", "The remaining notes are on the crystal's structure and ground state.", "In a wide-gap oxide of Ti, V, Nb, Ta, Mo or W, the gap in r²SCAN is typically 0 to 15% below the measured edge of absorption, by our tests."], "structure": {"cell": {"a": 3.618, "b": 9.808, "c": 9.999}, "sites": [["Ga", "8f", 0, 0.1375, 0.0577], ["Ti", "4c", 0, 0.8217, 0.25], ["O", "4c", 0, 0.2507, 0.25], ["O", "8f", 0, 0.0459, 0.6186], ["O", "8f", 0, 0.3076, 0.5751]], "relaxed_in": "r²SCAN", "starting_structure": "a calculated one from the Materials Project"}, "values": {"filled_shells": {"Ga 4s": {"electrons_per_atom": 0.5, "centre_eV": -5.56, "lower_mark_eV": -6.7, "upper_mark_eV": -2.9}, "Ga 4p": {"electrons_per_atom": 0.7, "centre_eV": -3.48, "lower_mark_eV": -4.9, "upper_mark_eV": -1.5}, "Ti 3d": {"electrons_per_atom": 1.9, "centre_eV": -2.97, "lower_mark_eV": -5.0, "upper_mark_eV": -1.1}, "O 2p": {"electrons_per_atom": 4.9, "centre_eV": -2.27, "lower_mark_eV": -5.0, "upper_mark_eV": -0.5}}, "shares_within_0.3_eV_of_the_valence_band_top_percent": {"O 2p": 96, "Ti 3d": 1, "the rest": 3}, "shares_within_0.3_eV_of_the_conduction_band_bottom_percent": {"Ti 3d": 82, "O 2p": 8, "Ga 4s": 7, "Ga 4p": 1, "the rest": 2}, "shares_of_the_highest_filled_state_percent": {"O 2p": 97, "the rest": 3}, "shares_of_the_lowest_empty_state_percent": {"Ti 3d": 78, "Ga 4s": 15, "O 2p": 4, "the rest": 2}}, "ground_state": {"method": "r²SCAN", "program": "our DFT code", "energy_above_hull_meV_per_atom": 43, "magnetic_order": "none"}, "run_times": {"this_property": ["Our DFT code, r²SCAN single point with density of states (16 atoms, 192 k-points, 1,536-point k-mesh for the density of states): 21 s on 16 vCPUs (AMD EPYC)."]}}